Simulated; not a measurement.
{"formula": "NbVO4", "space_group": "P2_1/c", "property": "relaxed structure and formation energy", "method": {"name": "r²SCAN+U (U = 1 eV on V)", "program": "dft", "known_error": "On oxides and halides with a U in our tests, it missed measured formation enthalpies by 0.03 eV per atom and volumes by 1% on average. Its competing phases and elements may have used any of our builds. Put on one zero, their energies agreed within 0.13 meV per atom in nine of ten, but about one magnetic run in fifty ended in another state."}, "notes": ["A learned potential took the relaxation's first steps, and DFT finished it. No distortion of lower symmetry was looked for, except any that an order of spins or orbitals brings, so the crystal may be unstable against one.", "The hull is built from a list of measured and predicted phases of these elements, in the same method. Most of those were relaxed by a learned potential and then loosely by DFT, which in a few left the potential's cell as it was.", "The energies of the metals with a U, and of O₂, F₂ and Cl₂, each have a shift that is fitted to measured formation enthalpies.", "A label such as O1 counts that element's sites, in the structure's order.", "The formation energy is relative to bcc Nb, V's fitted energy and O₂'s fitted energy.", "Its gap is called direct or indirect in the zone of the magnetic cell, which is twice as large as the crystal's primitive cell and folds its bands.", "In our tests on oxides, the gap in r²SCAN with a U missed measured ones by 0.5 eV on average, and was about as often too wide as too narrow.", "r²SCAN+U can choose the wrong magnetic order, or give one to a crystal that really has none.", "With a U, an order of the d orbitals can distort a crystal far more than it really does."], "caution": "Some of these results are doubtful; see the notes after them.", "values": {"formation_energy_eV_per_atom": -2.815, "energy_above_hull_meV_per_atom": 19, "band_gap_eV": 1.26, "gap_is_direct": false, "least_direct_gap_eV": 1.28, "density_g_per_cm3": 5.31, "volume_Å3_per_atom": 10.83, "magnetic_order": "antiferromagnetic", "kind_of_order_is_decided_in_this_method": true, "net_moment_μB_per_formula_unit": 0.0, "dimensions_of_bonding": 3, "is_polar": false, "nearest_neighbours_Å": {"Nb–O": 1.89, "V–O": 1.97}, "neighbours": {"Nb": "6 O at 1.89 to 2.13 Å [NbO₆ octahedron, uneven bonds, angles 81 to 97°]", "V": "6 O at 1.97 to 2.05 Å [VO₆ octahedron, angles 85 to 96°]", "O1": "2 Nb at 1.95 and 2.13 Å and 1 V at 2.04 Å", "O2": "1 Nb at 1.94 Å and 2 V at 1.97 and 2.01 Å", "O3": "1 Nb at 1.89 Å and 2 V at 1.98 and 2.05 Å", "O4": "1 V at 1.97 Å and 2 Nb at 2.05 and 2.09 Å"}, "shortest_distances_of_other_pairs_Å": {"V–V": 2.87, "Nb–V": 3.07, "Nb–Nb": 3.77}, "lowest_mixture_of_other_formulas": [{"formula": "Nb2O5", "space_group": "C2/c", "share_of_atoms": 0.583, "formation_energy_eV_per_atom": -2.995, "structure_is_from": "the Materials Project"}, {"formula": "V2O3", "space_group": "C2/c", "share_of_atoms": 0.417, "formation_energy_eV_per_atom": -2.517, "structure_is_from": "the Materials Project"}], "energy_above_that_mixture_meV_per_atom": -19}, "structure": {"cell": {"a": 4.9, "b": 4.533, "c": 11.703, "beta": 90.09}, "sites": [["Nb", "4e", 0.2459, 0.0044, 0.3275], ["V", "4e", 0.2524, 0.0005, 0.0654], ["O", "4e", 0.0723, 0.7428, 0.691], ["O", "4e", 0.0869, 0.735, 0.4375], ["O", "4e", 0.4183, 0.2476, 0.4377], ["O", "4e", 0.4249, 0.2166, 0.192]], "relaxed_in": "r²SCAN+U (U = 1 eV on V)", "before_relaxation": {"source": "a calculated one from the Materials Project", "space_group": "Pbcn", "cell": {"a": 4.593, "b": 11.702, "c": 4.88}, "sites": [["Nb", "4c", 0, 0.1741, 0.25], ["V", "4c", 0, 0.4379, 0.25], ["O", "8d", 0.2271, 0.3106, 0.0751], ["O", "8d", 0.2446, 0.4382, 0.5797]]}}, "notes_on_the_results": {"notes": ["The crystal's relaxation began in space group Pbcn with 24 atoms in the primitive cell, and didn't keep that symmetry.", "Through its 6 O, Nb shares an edge with 1 V, and corners with 4 Nb (Nb–O–Nb 135°) and 6 V. Through its 6 O, V shares edges with 1 Nb and 2 V, and corners with 6 Nb.", "The crystal lies 19 meV per atom above another structure of this formula, one from OQMD in space group C2/m. That structure has a formation energy of −2.834 eV per atom and 12.8 Å³ per atom, and is listed with 12 atoms in its primitive cell. On its own mesh of k-points, that structure's gap is 1.5 eV in r²SCAN+U (a full calculation may find another magnetic order, and a gap that differs by about 1 eV).", "Against the structure on which the magnetic orders were first compared, the lowest one's relaxation shifts atoms by up to 0.06 Å.", "Occupations of the d shells' natural orbitals, out of 1 for each spin, with U = 1 eV on V: V, majority 0.96, 0.95, 0.27, 0.23, 0.15 and minority 0.23, 0.21, 0.10, 0.09, 0.08.", "The electrons with a U may settle in several states, and this is the lowest that a search found in this cell. The orbitals with a U have less symmetry than the starting structure, and the atoms were free to follow."]}, "run_times": {"relaxation_and_ground_state": ["The learned potential PET-OMat, first guess at the structure, which DFT may not use (24 atoms): 8 s on 4 vCPUs (Intel Xeon).", "r²SCAN+U single point, 8 runs (24 atoms): from 14 s (80 k-points, light settings) to 59 s (168 k-points, spin-polarised) on 4 vCPUs, summing to 4.9 min.", "r²SCAN+U single point, 40 runs (spin-polarised): from 10 s (24 atoms, 80 k-points, light settings) to 2.6 min (48 atoms, 40 k-points, light settings) on 16 vCPUs, summing to 27 min.", "r²SCAN+U search for the lowest filling of the orbitals, 2 runs (24 atoms, 12 k-points, spin-polarised, light settings): 3.5 to 6.5 min each on 4 vCPUs.", "r²SCAN+U search for the lowest filling of the orbitals (48 atoms, 9 k-points, spin-polarised, light settings): 26 s on 16 vCPUs (AMD EPYC).", "r²SCAN+U relaxation, 12 runs (spin-polarised): from 17 s (24 atoms, 80 k-points, 6 steps) to 5.2 min (48 atoms, 96 k-points, 2 steps) on 16 vCPUs (AMD EPYC), summing to 23 min.", "r²SCAN+U single point with band energies, 2 runs (48 atoms, 96 k-points, spin-polarised): 71 s (bands at 25 k-points) and 1.7 min (bands at 56 k-points) on 16 vCPUs (AMD EPYC).", "Together these used 15 vCPU-hours."]}}